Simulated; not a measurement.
{"series": "Core levels of compounds of Te, as free molecules", "what_changes": "the ligands", "about": "These values are gathered from the members' own records, and the series may have further members that aren't given here. A pair of members is compared in the methods that have both. The methods disagree on it if two put it in opposite orders, each by more than any stated margin, and it's otherwise too close to tell if one is within that margin. Signs are counted likewise. A percentage is null where the mean size is within the margin. Agreement between methods doesn't show that they're right.", "quantities": [{"quantity": "Te 3d5/2 binding energy from the vacuum level, in eV", "methods_and_checks": ["Plane-wave PAW DFT in VASP 6.6.1, as the difference of total energies with and without a core hole, corrected on a surface for the hole's periodic images. Each functional takes the same structure, which r²SCAN+rVV10 in our DFT code relaxed, mostly from a learned potential's proposal. Each element's binding energies are tied to one measured line, so the functionals' agreement on their size shows little, and it's their changes between members that test them. The runs have a frozen core, and on our test molecules r²SCAN's 2p shifts of Al, Si, P and S were on average 6 to 7% larger than all-electron PySCF's, by up to 0.6 eV, and some metals' were off by as large a share or more. A small shift whose initial- and final-state parts nearly cancel can be off by a larger one. A member with unlike atoms of an element gives the sort that its note names. Unless the quantity names an element, that atom can be of another element from one member to the next, as the one that binds comes first. Outside metals each face has its own zero, its vacuum level, so a change of binding energy between faces includes that of their potentials, and spectra wouldn't show it as it stands. Members can differ in their site and coverage, and their own records have the known errors."], "members": [{"member": "TeEt2", "note": "3d5/2 of Te bonded to 2 C; its sort is unchecked against measurements", "r²SCAN": 579.3, "HSE06": 579.3, "RPBE": 579.14, "PBEsol": 579.15}, {"member": "Te(iPr)2", "note": "3d5/2 of Te bonded to 2 C; its sort is unchecked against measurements", "r²SCAN": 578.97, "HSE06": 578.98, "RPBE": 578.81, "PBEsol": 578.83}, {"member": "Te(tBu)2", "note": "3d5/2 of Te bonded to 2 C; its sort is unchecked against measurements", "r²SCAN": 578.71, "HSE06": 578.74, "RPBE": 578.58, "PBEsol": 578.6}, {"member": "Te(SiMe3)2", "note": "3d5/2 of Te bonded to 2 Si; its sort is unchecked against measurements", "r²SCAN": 578.44, "HSE06": 578.47, "RPBE": 578.27, "PBEsol": 578.29}], "agreement": {"margin": 0.1, "all methods": {"on_each_member's_sign": {"agree": 4, "disagree": 0}, "on_each_pair's_order": {"agree": 6, "disagree": 0}}, "HSE06 against r²SCAN": {"on_each_member's_sign": {"agree": 4, "disagree": 0}, "on_each_pair's_order": {"agree": 6, "disagree": 0}, "mean_difference": 0.0175, "mean_absolute_difference_as_percent_of_the_mean_size": 0.0, "mean_absolute_difference_in_changes_between_members_as_percent_of_their_mean_size": 3.9}, "RPBE against r²SCAN": {"on_each_member's_sign": {"agree": 4, "disagree": 0}, "on_each_pair's_order": {"agree": 6, "disagree": 0}, "mean_difference": -0.155, "mean_absolute_difference_as_percent_of_the_mean_size": 0.0, "mean_absolute_difference_in_changes_between_members_as_percent_of_their_mean_size": 4.2}, "PBEsol against r²SCAN": {"on_each_member's_sign": {"agree": 4, "disagree": 0}, "on_each_pair's_order": {"agree": 6, "disagree": 0}, "mean_difference": -0.138, "mean_absolute_difference_as_percent_of_the_mean_size": 0.0, "mean_absolute_difference_in_changes_between_members_as_percent_of_their_mean_size": 4.6}}}, {"quantity": "C 1s binding energy from the vacuum level, in eV", "methods_and_checks": ["Plane-wave PAW DFT in VASP 6.6.1, as the difference of total energies with and without a core hole, corrected on a surface for the hole's periodic images. Each functional takes the same structure, which r²SCAN+rVV10 in our DFT code relaxed, mostly from a learned potential's proposal. Each element's binding energies are tied to one measured line, so the functionals' agreement on their size shows little, and it's their changes between members that test them. The runs have a frozen core, and on our test molecules r²SCAN's 2p shifts of Al, Si, P and S were on average 6 to 7% larger than all-electron PySCF's, by up to 0.6 eV, and some metals' were off by as large a share or more. A small shift whose initial- and final-state parts nearly cancel can be off by a larger one. A member with unlike atoms of an element gives the sort that its note names. Unless the quantity names an element, that atom can be of another element from one member to the next, as the one that binds comes first. Outside metals each face has its own zero, its vacuum level, so a change of binding energy between faces includes that of their potentials, and spectra wouldn't show it as it stands. Members can differ in their site and coverage, and their own records have the known errors."], "members": [{"member": "TeEt2", "note": "1s of C bonded to 3 H and C; its sort is unchecked against measurements", "r²SCAN": 290.64, "HSE06": 290.64, "RPBE": 290.57, "PBEsol": 290.65}, {"member": "Te(iPr)2", "note": "1s of C bonded to 3 H and C; its sort is unchecked against measurements", "r²SCAN": 290.46, "HSE06": 290.46, "RPBE": 290.39, "PBEsol": 290.47}, {"member": "Te(tBu)2", "note": "1s of C bonded to 3 H and C; its sort is unchecked against measurements", "r²SCAN": 290.32, "HSE06": 290.33, "RPBE": 290.26, "PBEsol": 290.34}, {"member": "Te(SiMe3)2", "note": "1s of C bonded to 3 H and Si; its sort is unchecked against measurements", "r²SCAN": 289.74, "HSE06": 289.75, "RPBE": 289.69, "PBEsol": 289.78}], "agreement": {"margin": 0.1, "all methods": {"on_each_member's_sign": {"agree": 4, "disagree": 0}, "on_each_pair's_order": {"agree": 6, "disagree": 0}}, "HSE06 against r²SCAN": {"on_each_member's_sign": {"agree": 4, "disagree": 0}, "on_each_pair's_order": {"agree": 6, "disagree": 0}, "mean_difference": 0.005, "mean_absolute_difference_as_percent_of_the_mean_size": 0.0, "mean_absolute_difference_in_changes_between_members_as_percent_of_their_mean_size": 1.4}, "RPBE against r²SCAN": {"on_each_member's_sign": {"agree": 4, "disagree": 0}, "on_each_pair's_order": {"agree": 6, "disagree": 0}, "mean_difference": -0.0625, "mean_absolute_difference_as_percent_of_the_mean_size": 0.0, "mean_absolute_difference_in_changes_between_members_as_percent_of_their_mean_size": 2.5}, "PBEsol against r²SCAN": {"on_each_member's_sign": {"agree": 4, "disagree": 0}, "on_each_pair's_order": {"agree": 6, "disagree": 0}, "mean_difference": 0.02, "mean_absolute_difference_as_percent_of_the_mean_size": 0.0, "mean_absolute_difference_in_changes_between_members_as_percent_of_their_mean_size": 3.5}}}]}